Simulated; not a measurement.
{"formula": "K3La3ZrS8", "space_group": "R-3m", "property": "band gap", "method": {"name": "HSE06, without phonons or spin–orbit coupling, but for the values that name the coupling", "program": "dft", "known_error": "In our tests on 150 semiconductors to which it gave 1 to 4 eV, HSE06 missed the measured gap by 0.3 eV on average, and was up to about 1 eV too narrow in ionic ones."}, "values": {"band_gap_eV": 2.97, "gap_type": "direct", "valence_top_at": "Γ", "conduction_bottom_at": "Γ", "least_direct_gap_eV": 2.97, "band_gap_with_spin_orbit_eV": 2.93}, "structure": {"cell": {"a": 8.303, "c": 22.014}, "sites": [["K", "9d", 0.5, 0, 0.5], ["La", "9e", 0.5, 0, 0], ["Zr", "3a", 0, 0, 0], ["S", "6c", 0, 0, 0.262], ["S", "18h", 0.1514, 0.8486, 0.0656]], "relaxed_in": "r²SCAN+rVV10", "starting_structure": "a calculated one from the Alexandria database"}, "ground_state": {"method": "r²SCAN+rVV10", "program": "dft", "energy_above_hull_meV_per_atom": 34, "band_gap_eV": 2.43, "magnetic_order": "none"}, "notes_on_the_results": {"notes": ["The gap with spin–orbit coupling is HSE06's, less the 0.04 eV that the coupling takes from the gap in r²SCAN on this structure."]}, "run_times": {"this_property": ["HSE06 single point with band energies (15 atoms, 25 k-points, bands at 4 k-points): 23 s on 16 vCPUs (AMD EPYC).", "r²SCAN single point, 2 runs (15 atoms): 11 s (25 k-points) and 13 s (108 k-points) on 4 vCPUs (AMD EPYC).", "r²SCAN single point with band energies (15 atoms, 25 k-points, bands at 35 k-points): 8 s on 16 vCPUs (AMD EPYC).", "r²SCAN single point with band energies (15 atoms, 25 k-points, bands at 3 k-points): 7 s on 4 vCPUs (AMD EPYC).", "r²SCAN+SOC single point with band energies (15 atoms, 25 k-points, with a search for the band edges over many further k-points): 13 s on 16 vCPUs (AMD EPYC).", "Together these used 14 vCPU-minutes.", "Of these, the runs added for a study of the band edges with spin–orbit coupling (methods run: r²SCAN, r²SCAN+SOC) used 7.7 vCPU-minutes.", "A calculation may also rest on runs that weren't added for it."]}}